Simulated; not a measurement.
{"formula": "NaCdSb", "space_group": "Pnma", "property": "surface energy and band edges", "of": {"face": "(1 0 0)", "termination": "Na, with Cd at 1.07 Å beneath it as cut"}, "method": {"name": "r²SCAN+rVV10 on a slab, with HSE06 for the band edges that are marked so", "program": "dft", "known_error": "In our tests on ten faces, ionisation energies were on average 0.4 eV off in HSE06 and 0.8 in r²SCAN, and up to 1.1 and 1.7 too low (MgO), and seven faces' affinities 0.3 and 0.4 eV off on average, and up to 0.9 and 1.2; the surface energy is untested."}, "notes": ["The slab is bare and stoichiometric. A learned potential (PET-OMat) chose its cut and starting positions, from which r²SCAN+rVV10 relaxed it, with its middle held. A reconstruction may have been missed.", "The remaining notes are on the crystal's structure and ground state.", "A real form can lie above another if it is made at high pressure or temperature. DFT can also misrank two forms, as r²SCAN puts rutile above anatase, and hcp Co above bcc.", "The ground state's two gaps alone don't show whether spin–orbit coupling has inverted the bands.", "With spin–orbit coupling a gap in r²SCAN+rVV10 is usually too narrow, unless the bands are inverted, so it needn't be nearer the real one than the gap without."], "caution": "Some of these results are doubtful; see the notes after them.", "values": {"surface_energy_J_per_m2": 0.45, "ionisation_energy_eV": 2.92, "electron_affinity_eV": 2.53, "ionisation_energy_hse06_eV": 2.98, "electron_affinity_hse06_eV": 2.36, "gap_at_face_eV": 0.4, "tensile_surface_stress_averaged_over_directions_N_per_m": 0.4, "outer_atoms_move_out_from_slab_middle_A": {"Na": -0.24}}, "structure": {"cell": {"a": 7.922, "b": 4.71, "c": 8.49}, "sites": [["Na", "4c", 0.0148, 0.25, 0.1806], ["Cd", "4c", 0.1495, 0.25, 0.5761], ["Sb", "4c", 0.2747, 0.25, 0.8943]], "relaxed_in": "r²SCAN+rVV10", "starting_structure": "a calculated one from the Materials Project", "slab": {"atoms": 36, "thickness_A": 23.8, "surface_cell": {"a": 4.71, "b": 8.49, "gamma": 90.0}}}, "ground_state": {"method": "r²SCAN+rVV10", "program": "dft", "energy_above_hull_meV_per_atom": 10, "magnetic_order": "none"}, "notes_on_the_results": {"notes": ["The cut breaks 10.0 Na–Sb (3.35 Å) and 5.0 Cd–Sb (2.98 Å) bonds per nm², besides 15.0 Na–Cd (3.39 to 3.62 Å) and 5.0 Na–Na (3.87 Å) contacts, for the two new faces together.", "The values leave out spin–orbit coupling, which takes the crystal's gap from 0.40 to 0.22 eV, and can move both band edges. If it inverts the bands, the real face may have states that cross the gap.", "Another cut of this face gives 0.53 J/m².", "The remaining notes are on the crystal's structure and ground state.", "The crystal lies 10 meV per atom above another structure of this formula, one from our own calculations in space group P6_3mc.", "In r²SCAN+rVV10, a gap as narrow as this crystal's is often half the real one, or less."]}, "run_times": {"this_property": ["The learned potential PET-OMat, first guess at the structure, which DFT may not use (12 atoms): 9 s on 4 vCPUs (AMD EPYC).", "The learned potential PET-OMat, screening and relaxations of candidate slabs, 3 runs (at most 128 atoms): from 40 s (1 face) to 4.3 min (13 faces) on 16 vCPUs (AMD EPYC), summing to 6.0 min.", "r²SCAN+rVV10 relaxation in a fixed cell, 8 runs (cell with vacuum): from 18 s (36 atoms, 15 k-points, 2 steps) to 36 s (36 atoms, 15 k-points, 5 steps) on 16 vCPUs (AMD EPYC), summing to 3.4 min.", "r²SCAN+rVV10 single point, 8 runs (cell with vacuum): from 15 s (24 atoms, 24 k-points) to 35 s (36 atoms, 24 k-points) on 16 vCPUs (AMD EPYC), summing to 3.2 min.", "r²SCAN+rVV10 single point, 7 runs: from 10 s (12 atoms, 108 k-points) to 39 s (24 atoms, 12 k-points, cell with vacuum) on 4 vCPUs (AMD EPYC), summing to 2.6 min.", "r²SCAN+rVV10 single point with band energies, 4 runs (36 atoms, cell with vacuum): from 45 s to 68 s (both of those: 24 k-points, bands at 22 k-points) on 16 vCPUs (AMD EPYC), summing to 3.6 min.", "r²SCAN+rVV10 single point with band energies, 2 runs (12 atoms, bands at 1 k-point): 9 s (54 k-points) and 12 s (72 k-points) on 4 vCPUs (AMD EPYC).", "HSE06 single point with band energies (12 atoms, 54 k-points, bands at 2 k-points): 24 s on 16 vCPUs (AMD EPYC).", "HSE06 single point, 4 runs (24 atoms, cell with vacuum): from 47 s (8 k-points) to 68 s (12 k-points) on 16 vCPUs (AMD EPYC), summing to 4.0 min.", "Together these used 5.7 vCPU-hours.", "These runs were for 4 cuts of its faces together."]}}